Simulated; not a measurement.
{"formula": "Hg3H2As2O8", "space_group": "C2/c", "property": "electric field gradients and quadrupole couplings", "method": {"name": "r²SCAN+rVV10", "program": "dft", "known_error": "These runs use's own PAW data, which differ from the ground state's."}, "notes": ["The gradients are for atoms at rest. Vzz is the tensor's principal value of largest size. A coupling is the size of eQVzz/h, for the isotope's tabulated quadrupole moment Q (Stone, IAEA, INDC(NDS)-0833, 2021). A site's number counts its element's sites in the structure's order.", "Spin–orbit coupling is left out, which can move the gradients at and beside Hg. In our tests it moved some heavy elements' by next to nothing, and Bi's in Bi₂Se₃ by over half.", "Our tests had no ²H. Where water or a CH₃, NH₃ or NH₄ group turns, a measured coupling is an average, and can be far smaller.", "The remaining notes are on the crystal's structure and ground state.", "The gap in r²SCAN+rVV10 is typically 20 to 30% too narrow, by our tests."], "caution": "Some of these results are doubtful; see the notes after them.", "values": {"sites": {"Hg1": {"Vzz_1e21_V_per_m2": -46.3, "asymmetry": 0.66, "Vzz_axis": "towards a neighbouring O", "isotope": "201Hg", "quadrupole_coupling_size_MHz": 434, "highest_NQR_line_MHz": 232}, "Hg2": {"Vzz_1e21_V_per_m2": -47.4, "asymmetry": 0.17, "Vzz_axis": "towards a neighbouring O", "isotope": "201Hg", "quadrupole_coupling_size_MHz": 443, "highest_NQR_line_MHz": 223}, "H": {"Vzz_1e21_V_per_m2": 1.9, "asymmetry": 0.2, "isotope": "2H", "quadrupole_coupling_size_MHz": 0.131, "highest_NQR_line_MHz": 0.105}, "As": {"Vzz_1e21_V_per_m2": 5.44, "asymmetry": 0.81, "isotope": "75As", "quadrupole_coupling_size_MHz": 40.9, "highest_NQR_line_MHz": 22.6}, "O1": {"Vzz_1e21_V_per_m2": 12.3, "asymmetry": 0.93, "isotope": "17O", "quadrupole_coupling_size_MHz": 7.62, "highest_NQR_line_MHz": 2.04}, "O2": {"Vzz_1e21_V_per_m2": 12.6, "asymmetry": 0.83, "isotope": "17O", "quadrupole_coupling_size_MHz": 7.82, "highest_NQR_line_MHz": 2.13}, "O3": {"Vzz_1e21_V_per_m2": 13.4, "asymmetry": 0.63, "isotope": "17O", "quadrupole_coupling_size_MHz": 8.27, "highest_NQR_line_MHz": 2.32}, "O4": {"Vzz_1e21_V_per_m2": 13.1, "asymmetry": 0.06, "isotope": "17O", "quadrupole_coupling_size_MHz": 8.13, "highest_NQR_line_MHz": 2.44}}}, "structure": {"cell": {"a": 12.972, "b": 8.022, "c": 9.511, "beta": 126.44}, "sites": [["Hg", "4e", 0, 0.253, 0.25], ["Hg", "8f", 0.0698, 0.3505, 0.9162], ["H", "8f", 0.1476, 0.0389, 0.8282], ["As", "8f", 0.198, 0.0781, 0.6337], ["O", "8f", 0.1046, 0.0154, 0.6983], ["O", "8f", 0.1325, 0.2593, 0.5205], ["O", "8f", 0.1525, 0.3778, 0.1901], ["O", "8f", 0.1991, 0.0733, 0.0137]], "relaxed_in": "r²SCAN+rVV10", "starting_structure": "a calculated one from the Materials Project"}, "ground_state": {"method": "r²SCAN+rVV10", "program": "dft", "energy_above_hull_meV_per_atom": 4, "magnetic_order": "none"}, "notes_on_the_results": {"notes": ["We haven't compared a gradient at Hg1 and Hg2 with measurement, so the known error doesn't cover it.", "Where the asymmetry is near 1, Vzz's sign and axis say little."]}, "run_times": {"this_property": ["r²SCAN+rVV10 single point with electric field gradients (30 atoms, 100 k-points): 39 s on 4 vCPUs (Intel Xeon)."]}}